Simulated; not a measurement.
{"formula": "CsTaB2O6", "space_group": "Pmn2_1", "property": "point defect", "of": {"defect": "N on O's site", "site": ["O", "2a", 0, 0.4806, 0.7402]}, "method": {"name": "HSE06 supercell at one k-point, with the atoms held where r²SCAN left them after a search in PBEsol, and corrected for its size", "program": "VASP 6.6.1, with our DFT code for the band gap and the permittivities, and pydefect 0.10.1 for the correction"}, "notes": ["Only the nearest neighbours are listed, so longer bonds may be left out.", "The remaining notes are on the crystal's structure and ground state.", "In a wide-gap oxide of Ti, V, Nb, Ta, Mo or W, the gap in r²SCAN is typically 0 to 15% below the measured edge of absorption, by our tests."], "caution": "Some of these results are doubtful; see the notes after them.", "values": {"host_band_gap_eV": 4.94, "stable_charges": [1, 0, -1], "transition_levels": [{"charges": "+1/0", "above_valence_band_eV": 0.8, "below_conduction_band_eV": 4.14}, {"charges": "0/-1", "above_valence_band_eV": 2.42, "below_conduction_band_eV": 2.52}]}, "structure": {"cell": {"a": 7.606, "b": 3.91, "c": 9.834}, "sites": [["Cs", "2a", 0, -0.0164, 0], ["Ta", "2a", 0, 0.5592, 0.3852], ["B", "4b", 0.1626, 0.4938, 0.6741], ["O", "2a", 0, 0.0382, 0.3827], ["O", "2a", 0, 0.4806, 0.7402], ["O", "4b", 0.1756, 0.5334, 0.5378], ["O", "4b", 0.1914, 0.5368, 0.2517]], "relaxed_in": "r²SCAN", "starting_structure": "a measured one from the Crystallography Open Database"}, "ground_state": {"method": "r²SCAN", "program": "our DFT code", "energy_above_hull_meV_per_atom": 0, "magnetic_order": "none"}, "notes_on_the_results": {"notes": ["Charges from +1 to −1 were calculated, in a supercell of 80 atoms whose images lie 10.9 Å apart. There, at one mean-value k-point, away from Γ, VASP relaxed eleven defect structures with PBEsol, and then, with r²SCAN, the best at each charge that the defect held. A relaxation stops, often at its first step in the second functional, once it is predicted to gain under 4 meV more in the first or 8 meV in the second, and that gain is counted. One that runs out of steps may have up to 50 meV left. The size correction (after Kumagai and Oba) uses a static permittivity of 10 to 22 by axis. Of three sites it is on the one that is lowest at a charge of −1, by 0.17 and 0.32 eV in PBEsol. Its other charges were started only there, and on another site its levels may differ. Of the four sites that O has, only three were calculated.", "VASP then ran HSE06 on three of the defect's structures and on the perfect cell, with the atoms held. Those are the states that were stable in r²SCAN or might become so, and the hybrid hasn't tested any other charge. The valence-band top is the perfect cell's highest level, moved by r²SCAN's step from its k-point to the true top, and the gap of 4.9 eV is HSE06's by our DFT code. These values leave out spin–orbit coupling, which narrows the ground state's gap by 0.05 eV.", "As the Fermi level rises through the gap, the defect's charge goes from +1 to 0, then −1. (+1/0) lies 0.80 eV above the valence-band top and 4.14 eV below the conduction-band bottom. (0/−1) lies 2.42 eV above the valence-band top and 2.52 eV below the conduction-band bottom.", "Counting from the valence-band top, the study from r²SCAN's energies, in the same gap, has (+1/0) at 0.75 eV; (0/−1) at 2.48 eV.", "At a charge of −1, it has 2 B at 1.40 Å, where O had 2 B at 1.40 Å. At a charge of 0, with one unpaired electron and 77% of the atoms' spin on one N, it has 2 B at 1.43 Å, where O had 2 B at 1.40 Å, and lies 0.4 Å off the site. At a charge of +1, it has 2 B at 1.42 to 1.48 Å and 1 O at 1.65 Å, where O had 2 B at 1.40 Å, and lies 0.7 Å off the site.", "In the study in r²SCAN, the last hole at a charge of +1 is bound hardly more deeply, if at all, than one that traps itself in the perfect crystal, which gains 1.06 eV with its self-interaction avoided. So it may belong or pass to the host, and that charge may not be stable. In such a compound of Ta, HSE06's gap may be too wide as well as too narrow, and the levels' depths err with it."], "on_the_method": {"known_error": "Only two deep acceptors' levels were checked, which were 0.06 and 0.13 eV deeper than measured."}}, "run_times": {"this_property": ["Our DFT code, r²SCAN single point (20 atoms, 36 k-points): 14 s on 4 vCPUs (AMD EPYC).", "Our DFT code, HSE06 single point with band energies (20 atoms, 20 k-points, bands at 3 k-points): 68 s on 16 vCPUs (AMD EPYC).", "Our DFT code, r²SCAN single point with band energies (20 atoms, 72 k-points, bands at 4 k-points): 21 s on 4 vCPUs (AMD EPYC).", "Our DFT code, r²SCAN DFPT Γ-point phonons, permittivity and Born charges with their ground state (20 atoms, 36 k-points, further k-points of its own for the field's response): 64 s on 16 vCPUs (AMD EPYC).", "pydefect, finite-size charge corrections, 12 runs: 2 to 4 s each on 4 vCPUs (AMD EPYC), summing to 34 s.", "Its runs, timed or not, include those on the perfect crystal, and the semilocal search for the defect's structures."]}}